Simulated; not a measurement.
{"formula": "Sc4Co2CuGa", "space_group": "R-3m", "property": "magnetic moments under pressure", "method": {"name": "r²SCAN, from cells of slightly less and more volume with the shape and atoms relaxed, at 0 K", "program": "dft", "known_error": "In our tests of r²SCAN on three strongly magnetic metals, the net moment's fall with pressure was within 12% of the measured one in two of them, but three times too small in YFe₂, and in 29 crystals whose d ln m/d ln V was 1 or more, another meta-GGA found no magnetic order in half, and typically differed by a factor of two in the rest."}, "notes": ["The remaining notes are on the crystal's structure and ground state.", "r²SCAN puts the magnetic metals Cr, Fe and Co too low in energy beside many of their compounds, so one that has been made can seem unstable, most of all where that element is among its competing phases.", "r²SCAN can give a metal moments that are too large, or that the real one lacks, and can choose the wrong order."], "structure": {"cell": {"a": 4.565, "c": 22.416}, "sites": [["Sc", "6c", 0, 0, 0.1227], ["Sc", "6c", 0, 0, 0.3732], ["Co", "6c", 0, 0, 0.2483], ["Cu", "3a", 0, 0, 0], ["Ga", "3b", 0, 0, 0.5]], "relaxed_in": "r²SCAN", "starting_structure": "a calculated one from the Alexandria database"}, "values": {"log_moment_slope_with_log_volume": 1.24, "hydrostatic_bulk_modulus_GPa": 93.5}, "ground_state": {"method": "r²SCAN", "program": "dft", "energy_above_hull_meV_per_atom": 29, "magnetic_order": "ferromagnetic"}, "notes_on_the_results": {"notes": ["With 2% less and more volume (steps of 0.02 in ln V), and the shape and atoms relaxed, in the same magnetic order, the pressure changes by +1.94 and −1.79 GPa, which is a bulk modulus of 93.5 GPa. Each 1% of volume changes a by 0.33% and c by 0.34%.", "The integral of the spin density's size, which is 0.62 μB per atom, changes by −2.54% when squeezed and by +2.43% when stretched, so d ln m/d ln V is 1.24. The net moment changes by −0.024 and +0.022 μB per formula unit."]}, "run_times": {"this_property": ["r²SCAN relaxation in a fixed cell, 5 runs (8 atoms, 864 k-points, spin-polarised): from 17 s (2 steps) to 31 s (3 steps) on 16 vCPUs, summing to 1.9 min."]}}